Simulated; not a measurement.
{"formula": "NbVCo", "space_group": "Imma", "property": "plasma frequency and Fermi velocity", "method": {"name": "r²SCAN", "program": "The DFT code and BoltzTraP2 26.3.1", "known_error": "In our tests on 28 metals, its plasma frequencies missed the measured ones by 13% in the median and were mostly too high, most of all in the magnets Fe and FeSn, at 1.7 and 2.6 times the measured."}, "notes": ["BoltzTraP2 interpolated the bands from 1810 irreducible k-points. The sums over the Fermi surface are at 300 K, without spin–orbit coupling. The plasma frequency is Drude's, unscreened. All electrons are taken to have one mean free path λ, which isn't calculated. Correlations that make electrons heavier are left out.", "These are the figures of the magnetic order that is given, and can change much with that order.", "The remaining notes are on the crystal's structure and ground state.", "r²SCAN puts the magnetic metals Cr, Fe and Co too low in energy beside many of their compounds, so one that has been made can seem unstable, most of all where that element is among its competing phases.", "r²SCAN can give a metal moments that are too large, or that the real one lacks, and can choose the wrong order."], "structure": {"cell": {"a": 4.818, "b": 5.018, "c": 6.834}, "sites": [["Nb", "4e", 0, 0.25, 0.6229], ["V", "4c", 0.25, 0.25, 0.25], ["Co", "4a", 0, 0, 0]], "relaxed_in": "r²SCAN", "starting_structure": "a calculated one from the Alexandria database"}, "values": {"plasma_frequency_eV": 3.05, "rms_fermi_velocity_1e5_m_per_s": 2.36, "resistivity_times_mean_free_path_1e-16_ohm_m2": 13.6, "lowest_plasma_frequency_eV": 2.99, "highest_plasma_frequency_eV": 3.16, "resistivity_times_mean_free_path_along_best_axis_1e-16_ohm_m2": 12.7, "resistivity_times_mean_free_path_along_worst_axis_1e-16_ohm_m2": 14.9}, "ground_state": {"method": "r²SCAN", "program": "dft", "energy_above_hull_meV_per_atom": 20, "magnetic_order": "antiferromagnetic"}, "notes_on_the_results": {"notes": ["The plasma frequency is 3.16 eV along b, 2.99 along a and 2.99 along c, with a root mean square of 3.05. On their own k-mesh, these sums have 0.88 states per eV and atom at the Fermi level.", "The resistivity times λ is 12.7 × 10⁻¹⁶ Ω m² along b, 13.4 along a and 14.9 along c, with a harmonic mean of 13.6."]}, "run_times": {"this_property": ["r²SCAN single point with band energies, 7 runs (6 atoms, 10×10×10 k-mesh, spin-polarised): from 11 s (bands at 603 k-points) to 34 s (bands at 320 k-points) on 16 vCPUs, summing to 2.4 min.", "BoltzTraP2, band interpolation and Boltzmann transport, 3 runs (6 atoms, 12 bands): from 10 s (282 irreducible k-points) to 19 s (1,810 irreducible k-points) on 4 vCPUs (Intel Xeon), summing to 40 s.", "Together these used 41 vCPU-minutes."]}}